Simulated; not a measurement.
{"formula": "Ba2P2S6", "space_group": "P2_1/c", "property": "Seebeck coefficient against doping and temperature", "of": {"carriers": "electrons"}, "method": {"name": "Boltzmann equation at a constant relaxation time, on r²SCAN's bands with spin–orbit coupling and without rVV10", "program": "The DFT code and BoltzTraP2 26.3.1", "known_error": "In our only tests with gaps over 1 eV in r²SCAN, on three oxides and TiCoSb, whose gaps reach 2.2 eV, it fell short of all 14 measured coefficients, typically by a third. Our checks add no k-points between the lines that a note describes, so a value can occasionally be off by several times what they show, above all where many bands cross near an edge, as in a supercell."}, "notes": ["Each mass is that of one parabolic band with as many electrons and the same conductivity or Seebeck coefficient.", "The values without an axis are for grains of all orientations side by side. In so low a symmetry the axes are the conductivity's principal ones, which are found anew at each doping and temperature.", "While one sign of carrier conducts, the coefficient depends on how the relaxation time changes with energy, and not on its length. The second set of values has scattering in proportion to the density of states, which in doped crystals missed measurements by more, nearly always falling short, and sometimes had the wrong sign.", "The highest power factor is sought among the dopings of 10¹⁷ to 10²¹ per cm³ that give the coefficient the carriers' own sign, and leave the Fermi level within 0.5 eV of the gap.", "Doping only moves the Fermi level in the static crystal's bands, which is crude at 10²¹ per cm³. Phonon drag and polarons are left out, and whether the crystal can be so doped or so heated isn't calculated.", "The remaining notes are on the crystal's structure and ground state.", "The gap in r²SCAN+rVV10 is typically 20 to 30% too narrow, by our tests."], "values": {"net_doping_per_cm3": [1e+18, 1e+19, 1e+20, 1e+21], "seebeck_coefficient_microvolt_per_K": {"300 K": [-658, -460, -263, -77], "600 K": [-718, -520, -322, -126], "900 K": [-752, -554, -356, -159]}, "seebeck_coefficient_with_scattering_by_density_of_states_microvolt_per_K": {"300 K": [-628, -430, -236, -55], "600 K": [-692, -493, -295, -99], "900 K": [-727, -529, -330, -134]}, "seebeck_coefficient_by_axis_microvolt_per_K": {"best conducting": {"300 K": [-651, -453, -257, -74], "600 K": [-714, -515, -317, -123], "900 K": [-747, -549, -350, -153]}, "second": {"300 K": [-666, -468, -270, -80], "600 K": [-718, -519, -320, -120], "900 K": [-746, -547, -348, -148]}, "third": {"300 K": [-667, -469, -270, -80], "600 K": [-730, -532, -334, -144], "900 K": [-774, -576, -378, -185]}}, "conductivity_over_relaxation_time_1e18_per_ohm_m_s": {"300 K": [0.02, 0.2, 2.0, 16], "600 K": [0.016, 0.16, 1.5, 13], "900 K": [0.012, 0.12, 1.2, 11]}, "conductivity_over_relaxation_time_by_axis_1e18_per_ohm_m_s": {"best conducting": {"300 K": [0.032, 0.32, 3.2, 25], "600 K": [0.024, 0.24, 2.4, 20], "900 K": [0.019, 0.19, 1.8, 16]}, "second": {"300 K": [0.017, 0.17, 1.7, 15], "600 K": [0.014, 0.14, 1.3, 11], "900 K": [0.01, 0.1, 1.0, 8.8]}, "third": {"300 K": [0.011, 0.11, 1.1, 9.6], "600 K": [0.0094, 0.094, 0.93, 8.2], "900 K": [0.008, 0.08, 0.79, 7.2]}}, "fermi_level_above_the_conduction_band_bottom_eV": {"300 K": [-0.14, -0.08, -0.02, 0.08], "600 K": [-0.33, -0.21, -0.09, 0.06], "900 K": [-0.54, -0.36, -0.18, 0.02]}, "conductivity_mass_in_electron_masses": {"300 K": [1.4, 1.4, 1.4, 1.7], "600 K": [1.8, 1.8, 1.8, 2.2], "900 K": [2.3, 2.3, 2.3, 2.7]}, "seebeck_mass_in_electron_masses": {"300 K": [3.6, 3.6, 3.5, 2.7], "600 K": [2.9, 2.8, 2.8, 2.4], "900 K": [2.5, 2.5, 2.5, 2.2]}, "highest_power_factor_over_relaxation_time_1e10_W_per_m_K2_s": {"300 K": 17, "600 K": 24, "900 K": 28}, "doping_at_that_power_factor_per_cm3": {"300 K": 3e+20, "600 K": 5e+20, "900 K": 7e+20}, "seebeck_coefficient_at_that_power_factor_microvolt_per_K": {"300 K": -176, "600 K": -187, "900 K": -191}, "gap_of_these_bands_eV": 3.58}, "structure": {"cell": {"a": 6.738, "b": 7.568, "c": 11.951, "beta": 123.17}, "sites": [["Ba", "4e", 0.2103, 0.0932, 0.2497], ["P", "4e", 0.1067, 0.6154, 0.061], ["S", "4e", 0.1369, 0.2054, 0.9622], ["S", "4e", 0.283, 0.7023, 0.9784], ["S", "4e", 0.3136, 0.5265, 0.2508]], "relaxed_in": "r²SCAN+rVV10", "starting_structure": "a measured one from the Crystallography Open Database"}, "ground_state": {"method": "r²SCAN+rVV10", "program": "dft", "energy_above_hull_meV_per_atom": 0, "magnetic_order": "none"}, "notes_on_the_results": {"notes": ["The bands have a gap of 3.58 eV, against a gap of 3.59 eV without spin–orbit coupling.", "Within 0.3 eV of their bottom, the conduction bands have minima at the zone-boundary point k = (0.5, 0, 0) (one valley), at the zone-boundary point k = (0.5, 0, 0) (one valley, 0.18 eV higher) and at Γ (one valley, 0.29 eV higher). Here k is in the reciprocal axes of the conventional cell. Valleys with a barrier of under 15 meV between them count as one. Where two bands cross, the interpolation can make the crossing look like a valley.", "The sums count the calculated bands' states within 1.2 eV of the band edges, with BoltzTraP2's limit on the Fermi function's argument (fd._FD_XMAX) set to 60. For the second set, our script finds the mean squared velocity at each energy in bins of 0.005 meV, on up to eight randomly shifted k-meshes.", "BoltzTraP2 interpolated the bands from 1,421 k-points that symmetry leaves distinct, and misses further points near the edges by about 1 meV. The crystal's lattice planes lie up to 10.0 Å apart, so each k-point near a band edge was put on a line of 16 across the zone, at right angles to those planes. As a check, the sums were repeated with lines of half as many, and with a Fourier series that is smoother from one line to the next, each time with other random shifts. That changes the given tables of Seebeck coefficients and conductivities by 2% or less, with a coefficient's size taken as at least 86 μV/K and at most 500."]}, "run_times": {"this_property": ["r²SCAN single point (20 atoms, 24 k-points): 14 s on 4 vCPUs (AMD EPYC).", "r²SCAN single point (20 atoms, 72 k-points): 11 s on 16 vCPUs (AMD EPYC).", "r²SCAN single point with band energies, 2 runs (20 atoms, 24 k-points): 9 s (bands at 31 k-points) and 14 s (bands at 52 k-points) on 16 vCPUs (AMD EPYC).", "r²SCAN+SOC single point with band energies, 8 runs (20 atoms, 24 k-points): from 39 s (bands at 28 k-points) to 7.8 min (bands at 224 k-points) on 16 vCPUs, summing to 29 min.", "BoltzTraP2, band interpolation and Boltzmann transport, 3 runs (20 atoms, 25 bands): from 14 s (714 irreducible k-points) to 33 s (1,421 irreducible k-points) on 4 vCPUs (AMD EPYC), summing to 64 s.", "BoltzTraP2, band interpolation and search for valleys (20 atoms, 25 bands, 308 irreducible k-points): 3 s on 4 vCPUs (AMD EPYC).", "Together these used 8.0 vCPU-hours."]}}